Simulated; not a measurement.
{"formula": "MnH2I4", "space_group": "P-1", "property": "effective masses", "method": {"name": "r²SCAN+U+rVV10 without spin–orbit coupling or phonons, as the bare bands' conductivity masses, averaged over each edge's carriers at 300 K", "program": "The DFT code and BoltzTraP2 26.3.1", "known_error": "We have no test on magnets, whose masses depend strongly on the functional and the U."}, "notes": ["A carrier's mass is the harmonic mean over directions.", "The distance to the next band is the least at one k-point, among the states within 0.1 eV of the edge.", "Spin–orbit coupling on its heavy atoms can change the masses markedly.", "The moments are held in their order, which a real crystal may have lost at 300 K. Another order, even of nearly the same energy, can halve or double a heavy mass.", "Values are capped at 50 mₑ. A heavier mass is only rough, and the interpolation's noise can make it far too light.", "These masses can depend strongly on the U, and with the same U two codes differed by a quarter in one of our tests. Real carriers in such a crystal may hop as small polarons, which are left out.", "The remaining notes are on the crystal's structure and ground state.", "In our tests on five chlorides and bromides, the gap in r²SCAN with a U was up to 1.5 eV too narrow.", "r²SCAN+U+rVV10 can choose the wrong magnetic order, or give one to a crystal that really has none."], "structure": {"cell": {"a": 4.164, "b": 6.738, "c": 7.48, "alpha": 91.62, "beta": 90.35, "gamma": 92.82}, "sites": [["Mn", "1a", 0, 0, 0], ["H", "2i", 0.2109, 0.4446, 0.7497], ["I", "2i", 0.0166, 0.7478, 0.3295], ["I", "2i", 0.4827, 0.7651, 0.8347]], "relaxed_in": "r²SCAN+U+rVV10 (U = 1.7 eV on Mn)", "starting_structure": "a calculated one from the Alexandria database"}, "values": {"electron_mass_mₑ": 1.8, "electron_masses_by_direction_mₑ": {"along a": 0.63, "at 3° from [011]": 43, "at 4° from [01−1]": "over 50"}, "electron_density_of_states_mass_mₑ": 4.9, "effective_density_of_conduction_states_at_300_K_per_cm3": 2.7e+20, "distance_to_the_next_conduction_band_of_its_spin_eV": 0.07, "hole_mass_mₑ": 1.1, "hole_masses_by_direction_mₑ": {"along a": 0.38, "at 5° from the normal to the ac plane": "over 50", "at 5° from c": "over 50"}, "hole_density_of_states_mass_mₑ": 4.7, "effective_density_of_valence_states_at_300_K_per_cm3": 2.6e+20, "distance_to_the_next_valence_band_of_its_spin_eV": 0.31}, "ground_state": {"method": "r²SCAN+U+rVV10", "program": "dft", "energy_above_hull_meV_per_atom": 38, "magnetic_order": "antiferromagnetic"}, "notes_on_the_results": {"notes": ["Electrons: 0.63 mₑ along a, 43.3 at 3° from [011] and 57 at 4° from [01−1], with a harmonic mean of 1.85. Their density-of-states mass, with all bands and valleys, is 4.90 mₑ. At the edge's own wavevector, the next band of its spin lies 0.32 eV higher. Among the states within 0.1 eV of the edge, that vertical distance falls to about 0.07 eV.", "Holes: 0.38 mₑ along a, 220 at 5° from the normal to the ac plane and 1200 at 5° from c, with a harmonic mean of 1.14. Their density-of-states mass, with all bands and valleys, is 4.70 mₑ. At the edge's own wavevector, the next band of its spin lies 0.39 eV lower. Among the states within 0.1 eV of the edge, that vertical distance falls to about 0.31 eV.", "The magnetic cell is twice as large as the crystal's primitive cell. That folds the bands, so the next band can be the same one, brought from another wavevector."]}, "run_times": {"this_property": ["r²SCAN+U+rVV10 single point with band energies, 6 runs (14 atoms, 108 k-points, spin-polarised): from 30 s (bands at 1 k-point) to 2.2 min (bands at 320 k-points) on 16 vCPUs (Intel Xeon), summing to 6.8 min.", "BoltzTraP2, band interpolation and Boltzmann transport (14 atoms, 14 bands, 603 irreducible k-points): 12 s on 4 vCPUs (AMD EPYC).", "Together these used 1.8 vCPU-hours."]}}